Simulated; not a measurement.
{"formula": "LaW9O28", "space_group": "P6mm", "property": "orbital make-up of the electronic states", "method": {"name": "r²SCAN+U (U = 3 eV on W), with Löwdin's projections of the states", "program": "our DFT code", "known_error": "In our tests on eleven compounds of Cr to Ni, VASP's U, which acts on other orbitals than our DFT code's, gave the d states 1 to 9 points more of the valence edge, in one made the lowest empty state another band's, and moved the d states' centre up by up to 0.4 eV and the anion's p down by up to 0.6 in the five where those were compared, while another choice of orbitals often changes a share by 10 to 60% of itself."}, "notes": ["Our DFT code projects the states on free atoms' orbitals, made orthogonal by Löwdin's method, and our own script averages over energy, so counts and shares are approximate.", "A shell's centre is the mean energy of the middle 80% of its filled states, over all its element's atoms, and its marks are the means around their 10% and 90% points. Its count includes its share of the bonds, so a formally empty shell has one too.", "What a shell has below the lowest energy that is counted, as in the 2s bands of N, O and F, is left out, so its count can be short.", "Energies are from the Fermi level, and states are counted down to −12 eV. A shell may have gaps between its marks, so its centre is a mean and needn't be a level. Weight in a distant band can pull a mark far out, and the centre too.", "The U lowers the filled states of the shell that it acts on and raises the empty ones, so these figures depend on its size.", "Densities of states are of both spins, and are converged to about 5%, except beside narrow peaks and in dips. Those at the Fermi level are averaged over about 0.1 eV, so beside a steep edge they take in its tail.", "The rest of the states lies in shells that aren't named, such as most elements' outer s, or in no orbital, as between the atoms. Most metals' empty p shells aren't projected on, so their neighbours' counts and shares take in part of that weight.", "The d shell of La is wide enough to take in part of the neighbours' states, so its weight in the filled states and at the Fermi level can be too high.", "The f shell of La is empty in the free atom, so its count is mixed in from other states, and its weight in the filled states and at the Fermi level depends much on the projection.", "These states are calculated without spin–orbit coupling, which would split W 5d.", "The remaining notes are on the crystal's structure and ground state.", "r²SCAN+U can choose the wrong magnetic order, or give one to a crystal that really has none."], "caution": "The crystal's structure or ground state is in some doubt; see the notes after the results.", "values": {"filled_shells": {"La 5d": {"electrons_per_atom": 1.2, "centre_eV": -4.1, "lower_mark_eV": -7.2, "upper_mark_eV": -2.6}, "La 4f": {"electrons_per_atom": 0.4, "centre_eV": -2.29, "lower_mark_eV": -5.2, "upper_mark_eV": -0.2}, "W 5d": {"electrons_per_atom": 3.0, "centre_eV": -6.82, "lower_mark_eV": -8.7, "upper_mark_eV": -4.5}, "O 2p": {"electrons_per_atom": 4.8, "centre_eV": -5.26, "lower_mark_eV": -8.1, "upper_mark_eV": -3.3}}, "states_at_the_fermi_level_per_eV_per_atom": 0.13, "mean_states_per_eV_per_atom_in_ranges_from_the_fermi_level": {"−1.5 to 0 eV": 0.034, "−0.3 to 0 eV": 0.1, "0 to 0.3 eV": 0.12, "0 to 1.5 eV": 0.29}, "shares_at_the_fermi_level_percent": {"W 5d": 56, "O 2p": 34, "La 4f": 4, "La 5d": 1, "the rest": 6}, "states_at_the_fermi_level_per_eV_per_atom_of_its_element": {"La 5d": 0.03, "La 4f": 0.21, "W 5d": 0.3, "O 2p": 0.059}}, "structure": {"cell": {"a": 12.62, "c": 4.088}, "sites": [["La", "1a", 0, 0, 0.0853], ["W", "3c", 0.5, 0, 0.1058], ["W", "6e", 0.1688, 0.8312, -0.0598], ["O", "1a", 0, 0, 0.5837], ["O", "3c", 0.5, 0, 0.5288], ["O", "6d", 0.2078, 0, 0.0155], ["O", "6e", 0.1678, 0.8322, 0.5161], ["O", "12f", 0.1187, 0.4515, 0.0208]], "relaxed_in": "r²SCAN+U (U = 3 eV on W)", "starting_structure": "a calculated one from the Materials Project"}, "ground_state": {"method": "r²SCAN+U", "program": "our DFT code", "energy_above_hull_meV_per_atom": 62, "magnetic_order": "ferromagnetic", "kind_of_order_is_decided_in_this_method": false}, "notes_on_the_results": {"notes": ["Within 1.5 eV of the Fermi level the density of states, per eV and atom and averaged over about 0.1 eV, is highest (0.45) at +0.90 eV. Within 1.5 eV of the Fermi level it is lowest (0.008) at the lower end of that range.", "The remaining notes are on the crystal's structure and ground state.", "The magnetic order is undecided, since a rougher run with opposed spins, which are slight within the atomic spheres, ended near or below parallel spins and wasn't followed up.", "The electrons with a U may settle in several states, and this is the lowest that a search found in this cell.", "The crystal comes out as a metal with its U, which suits insulators: a U favours moments, and an order of charges or orbitals that would open a gap can be missed."]}, "run_times": {"this_property": ["Our DFT code, r²SCAN+U single point with density of states, 2 runs (38 atoms, 576-point k-mesh for the density of states, spin-polarised): 5.6 min (144 k-points) and 7.5 min (325 k-points) on 16 vCPUs (Intel Xeon)."]}}